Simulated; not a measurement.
{"formula": "ReSeS", "space_group": "P-1", "property": "electric field gradients and quadrupole couplings", "method": {"name": "r²SCAN+rVV10", "program": "dft", "known_error": "In our tests on 74 crystals, 83 quadrupole couplings of various elements lay typically 10% from the measured ones, and within 25% four times in five, though small ones can be far off."}, "notes": ["The gradients are for atoms at rest. Vzz is the tensor's principal value of largest size. A coupling is the size of eQVzz/h, for the isotope's tabulated quadrupole moment Q (Stone, IAEA, INDC(NDS)-0833, 2021). A site's number counts its element's sites in the structure's order. The gradients are calculated with harder PAW data than usual, which can change the gradients at elements other than Re by about a tenth.", "Spin–orbit coupling is left out, which can move the gradients at and beside Re. In our tests it moved some heavy elements' by next to nothing, and Bi's in Bi₂Se₃ by over half.", "The remaining notes are on the crystal's structure and ground state.", "The gap in r²SCAN+rVV10 is typically 20 to 30% too narrow, by our tests.", "With spin–orbit coupling a gap in r²SCAN+rVV10 is usually too narrow, so it needn't be nearer the real one than the gap without."], "values": {"sites": {"Re1": {"Vzz_1e21_V_per_m2": -4.2, "asymmetry": 0.77, "Vzz_axis": "at 54° to its shortest bond (to S)", "isotope": "187Re", "quadrupole_coupling_size_MHz": 197, "highest_NQR_line_MHz": 54.1}, "Re2": {"Vzz_1e21_V_per_m2": 4.22, "asymmetry": 0.27, "Vzz_axis": "at 35° to its shortest bond (to S)", "isotope": "187Re", "quadrupole_coupling_size_MHz": 198, "highest_NQR_line_MHz": 58.5}, "Se1": {"Vzz_1e21_V_per_m2": -13.4, "asymmetry": 0.14}, "Se2": {"Vzz_1e21_V_per_m2": -15.3, "asymmetry": 0.72}, "S1": {"Vzz_1e21_V_per_m2": -6.52, "asymmetry": 0.29, "isotope": "33S", "quadrupole_coupling_size_MHz": 10.9, "highest_NQR_line_MHz": 5.55}, "S2": {"Vzz_1e21_V_per_m2": -5.18, "asymmetry": 0.17, "isotope": "33S", "quadrupole_coupling_size_MHz": 8.7, "highest_NQR_line_MHz": 4.37}}}, "structure": {"cell": {"a": 6.484, "b": 6.645, "c": 6.549, "alpha": 90.24, "beta": 104.97, "gamma": 118.58}, "sites": [["Re", "2i", 0.0105, 0.2066, 0.0027], ["Re", "2i", 0.4358, 0.182, 0.0085], ["Se", "2i", 0.2526, 0.6278, 0.207], ["Se", "2i", 0.2745, 0.3972, 0.7686], ["S", "2i", 0.2332, 0.8553, 0.755], ["S", "2i", 0.2396, 0.1032, 0.2775]], "relaxed_in": "r²SCAN+rVV10", "starting_structure": "a calculated one from the Open Quantum Materials Database"}, "ground_state": {"method": "r²SCAN+rVV10", "program": "dft", "energy_above_hull_meV_per_atom": 0, "magnetic_order": "none"}, "notes_on_the_results": {"notes": ["By Löwdin's projections, Re1's d orbitals hold 5.87 electrons, and dxy + dx²−y² − (dxz + dyz)/2 − dz² is −0.02, with z along the axis of Vzz; Re2's d orbitals hold 5.89 electrons, and dxy + dx²−y² − (dxz + dyz)/2 − dz² is +0.03, with z along the axis of Vzz. These counts move charge from anions to cations, so they compare only between sites with like neighbours, and to about 0.03 electron. A positive imbalance makes Vzz more positive, but uneven p orbitals, which aren't counted, often outweigh it."]}, "run_times": {"this_property": ["r²SCAN+rVV10 single point with electric field gradients (12 atoms, 180 k-points, 800 eV cutoff): 35 s on 16 vCPUs (AMD EPYC).", "r²SCAN+rVV10 single point (12 atoms, 180 k-points): 16 s on 16 vCPUs (AMD EPYC).", "Together these used 14 vCPU-minutes."]}}